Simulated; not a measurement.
{"formula": "CaYCo4Ge4", "space_group": "P4/mmm", "property": "orbital make-up of the electronic states", "method": {"name": "r²SCAN, with Löwdin's projections of the states", "program": "our DFT code", "known_error": "In our tests on 61 crystals, our DFT code and VASP agreed within 0.05 eV on a centre and 1 point on a share nine times in ten, but another choice of orbitals often changes a share by 10 to 60% of itself, and typically moves a centre by 0.1 eV, or by 0.3 for an early metal's d and 0.7 for a metal's p."}, "notes": ["Our DFT code projects the states on free atoms' orbitals, made orthogonal by Löwdin's method, and our own script averages over energy, so counts and shares are approximate.", "A shell's centre is the mean energy of the middle 80% of its filled states, over all its element's atoms, and its marks are the means around their 10% and 90% points. Its count includes its share of the bonds, so a formally empty shell has one too.", "Energies are from the Fermi level, and states are counted down to −12 eV, or −17 for Y 4d, Ge 4s and Ge 4p. A shell may have gaps between its marks, so its centre is a mean and needn't be a level. Weight in a distant band can pull a mark far out, and the centre too.", "Densities of states are of both spins, and are converged to about 5%, except beside narrow peaks and in dips. Those at the Fermi level are averaged over about 0.1 eV, so beside a steep edge they take in its tail.", "The rest of the states lies in shells that aren't named, such as most elements' outer s, or in no orbital, as between the atoms. Most metals' empty p shells aren't projected on, so their neighbours' counts and shares take in part of that weight.", "The empty d shell of Ca is projected on for the shares, and not for the counts.", "The d shells of Ca and Y are wide enough to take in part of the neighbours' states, so their weight in the filled states and at the Fermi level can be too high.", "The remaining notes are on the crystal's structure and ground state.", "r²SCAN puts the magnetic metals Cr, Fe and Co too low in energy beside many of their compounds, so one that has been made can seem unstable, most of all where that element is among its competing phases."], "caution": "The crystal's structure or ground state is in some doubt; see the notes after the results.", "values": {"filled_shells": {"Y 4d": {"electrons_per_atom": 2.2, "centre_eV": -2.93, "lower_mark_eV": -8.6, "upper_mark_eV": -0.4}, "Co 3d": {"electrons_per_atom": 8.0, "centre_eV": -2.01, "lower_mark_eV": -3.7, "upper_mark_eV": -0.8}, "Ge 4s": {"electrons_per_atom": 1.4, "centre_eV": -9.35, "lower_mark_eV": -10.9, "upper_mark_eV": -5.1}, "Ge 4p": {"electrons_per_atom": 3.2, "centre_eV": -3.52, "lower_mark_eV": -6.1, "upper_mark_eV": -1.4}}, "states_at_the_fermi_level_per_eV_per_atom": 0.39, "mean_states_per_eV_per_atom_in_ranges_from_the_fermi_level": {"−1.5 to 0 eV": 0.98, "−0.3 to 0 eV": 0.4, "0 to 0.3 eV": 0.5, "0 to 1.5 eV": 0.57}, "shares_at_the_fermi_level_percent": {"Co 3d": 52, "Ge 4p": 17, "Y 4d": 14, "Ca 3d": 7, "Ge 4s": 2, "the rest": 8}, "states_at_the_fermi_level_per_eV_per_atom_of_its_element": {"Ca 3d": 0.26, "Y 4d": 0.54, "Co 3d": 0.51, "Ge 4s": 0.024, "Ge 4p": 0.17}}, "structure": {"cell": {"a": 3.957, "c": 10.155}, "sites": [["Ca", "1a", 0, 0, 0], ["Y", "1d", 0.5, 0.5, 0.5], ["Co", "4i", 0, 0.5, 0.2535], ["Ge", "2g", 0, 0, 0.3728], ["Ge", "2h", 0.5, 0.5, 0.1316]], "relaxed_in": "r²SCAN", "starting_structure": "a guess, made by putting other elements into a structure that a learned potential had relaxed, and scaling its cell"}, "ground_state": {"method": "r²SCAN", "program": "our DFT code", "energy_above_hull_meV_per_atom": 6, "magnetic_order": "antiferromagnetic"}, "notes_on_the_results": {"notes": ["Within 1.5 eV of the Fermi level the density of states, per eV and atom and averaged over about 0.1 eV, is highest (1.94) at −1.10 eV. It stays above half of that from −1.58 to −0.78 eV, which reaches beyond those 1.5 eV. Within 1.5 eV of the Fermi level it is lowest (0.30) at the upper end of that range.", "The remaining notes are on the crystal's structure and ground state.", "DFT often gives a metal weak moments that the real one lacks, so this one's may not be real."]}, "run_times": {"this_property": ["Our DFT code, r²SCAN single point with density of states, 2 runs (10 atoms, 324 k-points, 2,023-point k-mesh for the density of states, spin-polarised): 85 s to 1.8 min each on 16 vCPUs (Intel Xeon).", "Of these, the runs added for the analysis of the shells (methods run: r²SCAN) used 29 vCPU-minutes.", "Of these, the runs added for the analysis of the Fermi level (methods run: r²SCAN) used 23 vCPU-minutes.", "A calculation may also rest on runs that weren't added for it."]}}